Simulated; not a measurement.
{"material": "amorphous Si₅₄Al₂₈Zr₁₈ oxide", "family": "silicate glasses and oxynitrides", "design": {"base": "Si", "second": "Al", "second_percent": 28, "third": "Zr", "third_percent": 18, "fourth": null, "fourth_percent": 0, "nitrogen": 0}, "nominal_atomic_percent": {"Al": 9.79, "O": 65.03, "Si": 18.88, "Zr": 6.29}, "method": "One cell of this glass, which learned potentials quenched from the melt and DFT then relaxed. One cell's values scatter about the glass's. Springs kept the hot anions from pairing. So fast a quench leaves more disorder than a real glass has, and the composition may really crystallise or unmix. VASP then calculated the cells in r²SCAN+rVV10 at one k-point, without spin. A cell counts as relaxed if no force is over 0.15 eV/Å. A learned potential proposes how the ions follow a strain or a field, and directions in which it slides are pinned. That can leave one cell's modulus a fifth too high. The moduli are Voigt's averages, an upper bound. Neighbours are counted within 1.32 times the cation's usual distance to its three nearest anions, and their means are over the cations. The mean bond length averages each kind of bond's median. The formation energy is from the elements' crystals and molecules, whose runs had their own cutoff and k-meshes, with no correction. The electrons' responses are plain r²SCAN's. The spectrum is of independent electrons on a finer mesh, with the empty bands raised by HSE06's shift. Tauc's line is fitted where α is 30,000 to 200,000 per cm, and no gap is given where it ends well below the cells' lowest transitions. The index is at 633 nm, from ε∞ in a finite field, with that spectrum's dispersion.", "check_against_measurements": {"summary": "Against measurements on dense films and bulk glasses of oxides and oxynitrides, this method's mean error, and its root-mean-square error in a change, were: density 1% low and 5% (45 cases); Young's modulus 18% low and 21% (29 cases); index 1% high and 3% (34 cases); dielectric constant κ 3% low and 37% (76 cases); Tauc gap 13% low and 23% (31 cases, and 1 with no value). Over amorphous materials of all sorts, they were 1% high and 2% for 50 bond lengths, and 1% high and 13% for 53 coordination numbers. No formation energy or thermal conductivity was compared.", "properties": {"density": {"bar": "met", "least_change_taken_as_resolved": "12%"}, "Young's modulus": {"bar": "missed, with an error in a change of 21% (23% among films), against a bar of 11% and 64% for predicting no change", "least_change_taken_as_resolved": "26%"}, "refractive index": {"bar": "missed, with an error in a change of 4.1% among films, against a bar of 3.5% and 19% for predicting no change", "least_change_taken_as_resolved": "7%"}, "dielectric constant κ": {"bar": "missed, with an error in a change of 37% (45% among films), against a bar of 15% and 90% for predicting no change", "least_change_taken_as_resolved": "45%"}, "Tauc gap": {"bar": "missed, with an error in a change of 23%, against a bar of 9% and 39% for predicting no change", "least_change_taken_as_resolved": "26%"}, "mean bond length": {"bar": "missed, with an error in a change of 2.7% among films, against a bar of 2% and 22% for predicting no change", "least_change_taken_as_resolved": "4%"}, "mean coordination number": {"bar": "missed, with an error in a change of 13% (15% among films), against a bar of 10% and 69% for predicting no change", "least_change_taken_as_resolved": "17%"}}}, "atoms_in_the_cell": {"Al": 10, "O": 67, "Si": 19, "Zr": 7}, "density_g_per_cm3": 2.934, "youngs_modulus_gpa": 70.543, "mean_coordination": 4.361, "mean_bond_length_angstrom": 1.778, "formation_energy_ev_per_atom": -3.139, "static_dielectric_constant": 6.674, "refractive_index": 1.627, "tauc_gap_ev": 5.725, "bulk_modulus_gpa": 42.326, "shear_modulus_gpa": 28.859, "electronic_dielectric_constant": 2.602, "hse06_gap_between_levels_at_gamma_ev": 5.425, "failures": [], "structure_from_the_learned_potential": {"cubic_cell_side_angstrom": 11.288, "positions_angstrom": {"Al": [[0.342, 0.49, 1.948], [2.444, 10.331, 3.67], [10.401, 10.68, 10.431], [9.447, 2.803, 1.32], [7.314, 6.434, 8.601], [5.31, 5.971, 3.772], [10.62, 10.905, 4.511], [6.983, 3.782, 2.323], [6.502, 7.426, 11.189], [3.015, 10.609, 0.761]], "O": [[0.034, 10.974, 0.498], [0.952, 4.737, 9.833], [6.879, 1.672, 10.043], [4.278, 2.582, 5.268], [5.59, 4.789, 4.977], [9.457, 6.81, 5.207], [8.139, 6.771, 7.136], [5.512, 7.454, 4.596], [9.471, 4.201, 0.352], [2.369, 3.356, 7.978], [0.059, 4.025, 3.703], [6.954, 3.526, 0.652], [3.439, 5.191, 9.558], [0.678, 8.177, 6.915], [5.564, 3.764, 9.696], [5.623, 2.962, 3.105], [5.583, 9.708, 3.193], [10.655, 5.992, 7.415], [7.144, 9.359, 5.308], [7.502, 0.567, 3.592], [5.627, 8.612, 0.798], [1.952, 5.909, 7.616], [0.295, 10.622, 6.233], [0.837, 6.249, 5.214], [6.906, 5.543, 2.767], [9.112, 4.321, 6.089], [4.716, 11.086, 1.168], [9.145, 10.772, 5.746], [5.713, 5.944, 8.334], [2.581, 10.05, 10.487], [7.212, 7.963, 9.601], [9.276, 9.354, 10.51], [2.249, 0.737, 1.466], [2.36, 9.403, 5.14], [8.372, 5.553, 9.644], [2.335, 0.928, 9.03], [1.95, 6.744, 0.03], [5.402, 6.156, 10.929], [9.412, 0.637, 9.503], [10.417, 8.999, 4.467], [5.254, 0.255, 5.972], [2.397, 9.88, 7.8], [3.535, 0.474, 3.959], [8.643, 1.309, 1.097], [2.63, 1.113, 6.458], [8.618, 3.324, 2.871], [9.609, 6.292, 2.65], [8.041, 1.004, 7.534], [9.851, 11.176, 2.833], [10.287, 1.47, 5.168], [0.811, 4.724, 1.217], [6.986, 2.498, 5.351], [2.39, 3.142, 2.582], [1.29, 7.339, 2.638], [0.299, 1.824, 7.595], [7.164, 10.527, 9.323], [8.986, 9.288, 7.911], [4.073, 6.159, 2.586], [7.603, 8.015, 3.075], [7.408, 10.43, 1.449], [4.695, 2.328, 0.432], [0.867, 11.104, 3.525], [8.026, 6.669, 0.689], [11.164, 2.31, 1.837], [2.853, 9.45, 2.122], [0.248, 10.609, 9.036], [10.594, 6.397, 11.024]], "Si": [[0.765, 5.663, 11.169], [7.792, 0.731, 9.147], [2.151, 4.765, 8.738], [1.919, 1.835, 7.748], [6.398, 8.627, 4.057], [5.024, 5.279, 9.618], [8.199, 9.273, 9.349], [8.36, 0.217, 2.247], [6.013, 2.782, 10.872], [9.326, 5.841, 6.509], [1.914, 10.642, 9.155], [0.865, 3.596, 2.354], [1.505, 9.525, 6.492], [3.917, 1.022, 5.482], [8.093, 6.641, 2.381], [5.853, 10.007, 1.606], [0.766, 6.562, 6.781], [9.167, 5.629, 11.015], [5.661, 3.23, 4.779]], "Zr": [[8.945, 8.708, 5.975], [11.057, 7.167, 3.808], [10.254, 0.41, 7.436], [9.747, 3.21, 4.582], [2.918, 7.388, 1.637], [3.82, 1.855, 2.128], [7.215, 0.477, 5.562]]}}, "structure_relaxed_by_dft": {"cubic_cell_side_angstrom": 11.247, "positions_angstrom": {"Al": [[0.34, 0.501, 1.944], [2.464, 10.32, 3.648], [10.379, 10.634, 10.398], [9.406, 2.8, 1.307], [7.246, 6.427, 8.557], [5.279, 5.946, 3.76], [10.594, 10.836, 4.482], [6.932, 3.788, 2.29], [6.462, 7.413, 11.148], [3.004, 10.6, 0.745]], "O": [[0.072, 10.932, 0.491], [0.922, 4.696, 9.838], [6.834, 1.656, 10.007], [4.352, 2.581, 5.336], [5.643, 4.788, 4.973], [9.443, 6.727, 5.191], [8.109, 6.768, 7.111], [5.432, 7.45, 4.551], [9.428, 4.194, 0.335], [2.342, 3.35, 7.951], [11.203, 4.023, 3.722], [6.915, 3.534, 0.622], [3.41, 5.116, 9.593], [0.679, 8.146, 6.858], [5.569, 3.759, 9.601], [5.592, 2.959, 3.104], [5.559, 9.712, 3.185], [10.624, 5.973, 7.419], [7.121, 9.316, 5.302], [7.483, 0.539, 3.55], [5.564, 8.581, 0.805], [1.957, 5.918, 7.657], [0.312, 10.58, 6.19], [0.868, 6.171, 5.216], [6.869, 5.539, 2.746], [9.041, 4.274, 6.159], [4.706, 11.086, 1.142], [9.128, 10.686, 5.714], [5.635, 5.966, 8.283], [2.59, 9.993, 10.442], [7.179, 7.939, 9.569], [9.255, 9.309, 10.487], [2.238, 0.762, 1.468], [2.398, 9.376, 5.107], [8.318, 5.541, 9.584], [2.317, 0.919, 9.001], [1.932, 6.734, 0.033], [5.39, 6.124, 10.887], [9.378, 0.615, 9.475], [10.402, 8.93, 4.434], [5.27, 0.224, 5.94], [2.411, 9.831, 7.761], [3.542, 0.517, 3.943], [8.626, 1.295, 1.055], [2.638, 1.111, 6.433], [8.553, 3.314, 2.83], [9.575, 6.269, 2.626], [8.014, 0.987, 7.499], [9.836, 11.125, 2.799], [10.203, 1.439, 5.142], [0.771, 4.748, 1.264], [7.074, 2.493, 5.276], [2.344, 3.156, 2.639], [1.345, 7.317, 2.658], [0.288, 1.8, 7.55], [7.134, 10.478, 9.293], [8.968, 9.262, 7.88], [4.066, 6.083, 2.541], [7.567, 8.002, 3.07], [7.384, 10.373, 1.41], [4.644, 2.373, 0.413], [0.881, 11.08, 3.517], [7.984, 6.661, 0.674], [11.115, 2.31, 1.836], [2.863, 9.443, 2.107], [0.248, 10.547, 8.99], [10.535, 6.404, 10.98]], "Si": [[0.738, 5.656, 11.153], [7.757, 0.725, 9.114], [2.126, 4.738, 8.746], [1.904, 1.827, 7.714], [6.356, 8.612, 4.048], [4.988, 5.264, 9.572], [8.182, 9.234, 9.318], [8.346, 0.201, 2.206], [5.974, 2.79, 10.804], [9.292, 5.798, 6.525], [1.914, 10.586, 9.114], [0.812, 3.607, 2.398], [1.522, 9.484, 6.447], [3.939, 1.025, 5.477], [8.062, 6.632, 2.367], [5.82, 9.989, 1.593], [0.78, 6.526, 6.774], [9.113, 5.621, 10.959], [5.707, 3.224, 4.78]], "Zr": [[8.932, 8.635, 5.946], [11.051, 7.083, 3.795], [10.215, 0.375, 7.405], [9.59, 3.173, 4.604], [2.95, 7.371, 1.61], [3.789, 1.901, 2.125], [7.226, 0.442, 5.527]]}}, "run_times": ["melt and quench on the learned potential PET-MAD-S 1.6 (with VASP's single points, to correct its pressure), 6 runs (100 to 103 atoms): 2,897 to 7,763 s each on 4 vCPUs (AMD EPYC, Intel Xeon).", "r²SCAN+rVV10 relaxation in VASP, 6 runs (100 to 103 atoms): 280 to 912 s each on 16 vCPUs (AMD EPYC, Intel Xeon).", "r²SCAN response to a field in VASP, 4 runs (100 to 103 atoms): 1,204 to 1,927 s each on 16 vCPUs (AMD EPYC).", "r²SCAN response to a field in VASP (again, by damped steps, as the Born charges had missed their sum rule), 2 runs (100 atoms): 2,067 to 3,149 s each on 16 vCPUs (AMD EPYC).", "r²SCAN+rVV10 force constants in VASP, 4 runs (100 to 103 atoms): 554 to 741 s each on 16 vCPUs (AMD EPYC, Intel Xeon).", "r²SCAN+rVV10 elastic constants in VASP, 6 runs (100 to 103 atoms): 725 to 1,256 s each on 16 vCPUs (AMD EPYC, Intel Xeon).", "HSE06 levels in VASP, 4 runs (100 to 103 atoms): 228 to 350 s each on 16 vCPUs (AMD EPYC).", "r²SCAN optical spectrum in VASP, 4 runs (100 to 103 atoms): 592 to 1,008 s each on 16 vCPUs (AMD EPYC)."]}